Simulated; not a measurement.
{"formula": "Rb2Hg2SnTe4", "space_group": "C2/m", "property": "point defect", "of": {"defect": "Ni on Sn's site"}, "method": {"name": "r²SCAN+rVV10 supercell at one k-point, searched from several starting structures in PBEsol, corrected for its size, and set against HSE06's band edges", "program": "VASP 6.6.1, with our DFT code for the band edges and the permittivity, and pydefect 0.10.1 for the correction", "known_error": "Twenty-nine levels of Ti to Cu, nearly all in tetrahedral semiconductors, were 0.2 eV from measured ones on average, but both in gaps of over 3.5 eV were 0.8 too high; formation energies were 0.5 eV off for Schottky and Frenkel pairs, nearly all in halides, and a like calculation of neutral oxygen vacancies was 0.8 eV off."}, "notes": ["Charges from +4 to −2 were calculated, in a supercell of 54 atoms whose images lie 12.1 Å apart. There, at one mean-value k-point, away from Γ, VASP relaxed 39 defect structures with PBEsol, and then, with r²SCAN+rVV10, the best at each charge that the defect held. A relaxation stops, often at its first step in the second functional, once it is predicted to gain under 4 meV more in the first or 8 meV in the second, and that gain is counted. One that runs out of steps may have up to 50 meV left. The size correction (after Kumagai and Oba) uses a static permittivity of 11 to 76 by axis.", "An electron that might trap itself beside it wasn't sought. Only the nearest neighbours are listed, so longer bonds may be left out."], "caution": "Some of these results are doubtful; see the notes after them.", "structure": {"cell": {"a": 17.044, "b": 4.646, "c": 8.559, "beta": 109.46}, "sites": [["Rb", "4i", 0.1297, 0, 0.5712], ["Hg", "4i", 0.334, 0, 0.0225], ["Sn", "2a", 0, 0, 0], ["Te", "4i", 0.2006, 0, 0.1894], ["Te", "4i", 0.4922, 0, 0.2533]], "relaxed_in": "r²SCAN+rVV10", "starting_structure": "a calculated one from the Alexandria database"}, "values": {"stable_charges": null, "transition_levels": null, "formation_energy_with_fermi_level_at_valence_band_top_eV": null, "formation_energy_with_fermi_level_in_mid_gap_eV": null}, "ground_state": {"method": "r²SCAN+rVV10", "program": "our DFT code", "energy_above_hull_meV_per_atom": 28, "magnetic_order": "none"}, "notes_on_the_results": {"notes": ["The band edges are HSE06's, by our DFT code, 0.7 eV apart. Aligned by the mean electrostatic potential, HSE06's valence-band top lies 0.16 eV below r²SCAN+rVV10's, and its conduction-band bottom 0.25 eV above r²SCAN+rVV10's, whose gap is 0.34 eV with the supercell's settings. These values leave out spin–orbit coupling, which hardly changes the ground state's gap. Unless it is said below, a deep level stays put while those edges move, so its depth changes by that edge's shift.", "The defect's levels aren't settled, since not every starting structure settled in the search for a distortion that traps a hole there.", "What follows is what came out all the same, and none of it is settled. As the Fermi level rises through the gap, the defect's charge goes from +1 to 0, then −1. (+1/0) lies 0.03 eV above the valence-band top and 0.72 eV below the conduction-band bottom. (0/−1) lies 0.23 eV above the valence-band top and 0.52 eV below the conduction-band bottom.", "At a charge of 0, it has 4 Te at 2.51 to 2.58 Å and 3 Hg at 2.66 to 3.82 Å, where Sn had 6 Te at 3.21 to 3.26 Å and 4 Hg at 3.71 Å (of which 1 Hg is now 4.16 Å away and 2 Te are now 4.35 to 4.53 Å away), and lies 1.2 Å off the site, and one Hg atom has moved 2.1 Å towards the defect's site. At a charge of −1, with one unpaired electron and 81% of the atoms' spin on one Ni, it has 4 Te at 2.60 to 2.73 Å and 3 Hg at 2.61 to 3.74 Å, where Sn had 6 Te at 3.21 to 3.26 Å and 4 Hg at 3.71 Å (of which 1 Hg is now 4.24 Å away and 2 Te are now 4.35 to 4.59 Å away), and lies 1.2 Å off the site, and one Hg atom has moved 2.2 Å towards the defect's site. At a charge of +1, with one unpaired electron and 77% of the atoms' spin on one Ni, it has 5 Te at 2.63 to 2.74 Å and 4 Hg at 3.62 to 3.87 Å, where Sn had 6 Te at 3.21 to 3.26 Å and 4 Hg at 3.71 Å (of which 1 Te is now 3.94 Å away), and lies 0.4 Å off the site.", "Formation energy, not settled: 1.07 eV with the Fermi level in mid-gap (1.19 eV at the valence-band top and 0.69 eV at the conduction-band bottom), under the conditions of growth that favour the defect most, with chemical potentials, counted from the elements at 0 K, of −0.28 eV for Ni and −0.23 eV for Sn, in equilibrium with elemental Hg, solid Rb₂HgSnTe₄ from the Materials Project, solid Ni₆Sn₅ from our own calculations and solid Rb₂Hg₃Te₄ from the Materials Project. These energies put the crystal 28 meV per atom above its competing phases of other formulas, which is within the functional's error, so it is taken as level with them, which narrows the chemical potentials' range or fixes them.", "At a charge of 0 the defect can capture an electron from the conduction-band bottom, which frees 0.52 eV. Its luminescence isn't settled, since its levels aren't, so these numbers are only for information. The atoms then move, by 6.2 amu^½ Å in mass-weighted distance, and give 0.31 eV to phonons, so the emission peaks at 0.21 eV. Of that relaxation, 0.11 eV is the correction for the cell's size, mostly for the ions' polarisation beyond it. The motion and its forces are only those within the cell. By the forces that set off that motion, the phonons' mean energy is 12 meV, and so the Huang–Rhys factor is 26. That makes the band 0.14 eV wide at half its height in the cold, and 0.30 eV at 300 K. The two states' parabolas cross 0.04 eV up, which is the classical barrier to capture without light. Any error in HSE06's gap passes into these energies.", "Where Ni has a partly filled d or f shell, its levels are less sure, since r²SCAN misplaces such a shell. Not every starting structure settled in the search for a distortion that traps a hole at a charge of 0, so a lower state at a charge of +1 may have been missed.", "The remaining notes are on the crystal's structure and ground state.", "In r²SCAN+rVV10, a gap as narrow as this crystal's is often half the real one, or less."]}, "run_times": {"this_property": ["Our DFT code, r²SCAN single point, 2 runs (9 atoms): 14 s (36 k-points) and 34 s (135 k-points) on 4 vCPUs (Intel Xeon).", "Our DFT code, r²SCAN single point with band energies, 2 runs (9 atoms, 80 k-points): 13 s (bands at 63 k-points) and 17 s (bands at 142 k-points) on 16 vCPUs (Intel Xeon).", "Our DFT code, r²SCAN single point with band energies, 2 runs (9 atoms, 80 k-points): 36 s (bands at 4 k-points) and 46 s (bands at 30 k-points) on 4 vCPUs (Intel Xeon).", "Our DFT code, HSE06 single point with band energies (9 atoms, 72 k-points, bands at 7 k-points): 3.4 min on 32 vCPUs (Intel Xeon).", "Our DFT code, r²SCAN DFPT Γ-point phonons, permittivity and Born charges with their ground state (9 atoms, 80 k-points, 640-point k-mesh for the density and further k-points of its own for the field's response): 5.3 min on 16 vCPUs (Intel Xeon).", "Our DFT code, r²SCAN DFPT Γ-point phonons with their ground state (9 atoms, 288 k-points): 3.2 min on 16 vCPUs (Intel Xeon).", "pydefect, finite-size charge corrections, 40 runs: 2 to 4 s each on 4 vCPUs (AMD EPYC), summing to 2.0 min.", "Its runs, timed or not, include those on the perfect crystal, and any on an element, but not those behind its hull of competing phases."]}}